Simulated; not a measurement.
{"material": "Pt₃Sn(111) on V₂O₅(001) (shcherbinaite structure)", "family": "metal films on oxides and halides", "design": {"metal": "Pt3Sn(111)", "substrate": "V2O5(001)"}, "interface": "Pt₃Sn(111) on V₂O₅(001) (shcherbinaite structure)", "metal_structure": "L1₂", "model": "A clean film on a clean face, at 0 K. It is strained to a common cell with at least six of its atoms to a layer, and never to a smaller one or a multiple of that, even where the two lattices match, so it usually meets the face at many different sites. The work of adhesion is the work to part them, or twice the metal's surface energy if that is less. The contact angle follows from it by the Young–Dupré equation.", "method": "r²SCAN+rVV10 with PAW at 450 eV, in the DFT code. The learned potential PET-MAD searched for the face's reconstruction and the film's placing, and DFT relaxed the lowest that it found, with the ceramic's lower half held and the film's outer layers rigid. There is no dipole correction. Each material's crystal and surface energy, and an insulator's band edges, were calculated once beforehand, and aren't among this design's timed runs.", "check_against_measurements": {"summary": "The work of adhesion was compared with published wetting, mostly read at second hand (Harding 1970, Ogino 1973, Li 1992, Gladkikh 2015, and others). Nearly all is of liquid drops, whose works were divided by 0.78, the median ratio of the liquids' measured tensions to the calculated surface energies. On 46 pairs, changes were 0.73 J/m² off, against 0.84 for predicting none, but changes of substrate alone were no better than predicting none, and Fe, Co and Ni on silica came out about 1 J/m² too low. So the least change is supported only for a change of metal. A single contact angle, fitted to all pairs, does better, at 0.60. Pairs that reacted in the laboratory were left out, though some are allowed here, such as Ti on MgO. The angle was not scored, and the height and the barrier are unchecked. Three pairs that were found later, on Y₂O₃ and BaTiO₃, were missed by 0.4 to 0.6 J/m², and leave those figures nearly as they are. Only 16 of the listed crystals were compared, so the rest are unchecked, as are films of Sb, Bi and compounds.", "properties": {"work of adhesion": {"bar": "missed, with an error in a change of 0.73 J/m² where at most 0.45 was allowed, and 73% of signs right where 80% were needed", "least_change_taken_as_resolved": "0.8 J/m²"}}, "failed": {"a work of adhesion's change between two substrates": "an error in a change of 0.68 J/m², against a bar of 0.45 and 0.60 for predicting no change"}}, "known_limit": "The work to part is the strained film's, while the metal's surface energy is the unstrained one. The contact angle, the cap on the work of adhesion and any interface energy therefore mix the two, and may be biased where the strain changes the film's area by over 5%, as it does in this cell. The size of that bias wasn't calculated.", "warnings": ["To fit the cell, the film is strained by over 7% in one direction, far more than a thick film would hold. The work to part is that strained film's, while the metal's surface energy, which sets the contact angle and caps the work of adhesion, is the unstrained one.", "A barrier below about 1 eV may be no barrier at all, since r²SCAN's Fermi level stops near its own conduction edge, which lies up to 0.8 eV below HSE06's.", "There is no Hubbard U, and no spin unless the metal is a magnet, so electrons that pass to the oxide's cations are poorly described.", "The film is perfectly ordered, and none of its elements is let gather at a face. Its contact angle is only formal."], "work_of_adhesion_J_per_m2": 0.73, "work_to_part_J_per_m2": 0.73, "work_to_part_before_sides_relax_J_per_m2": 0.99, "work_to_part_by_PET_MAD_J_per_m2": 0.37, "given_back_as_sides_relax_J_per_m2": {"film": 0.08, "ceramic": 0.18}, "contact_angle_degrees": 125, "metal_surface_energy_J_per_m2": 1.71, "ceramic_surface_energy_mean_of_both_faces_J_per_m2": 0.26, "first_layer_above_highest_ceramic_atom_angstrom": 1.92, "first_layer_to_nearest_ceramic_atom": {"Pt–O": {"least_angstrom": 2.02, "mean_angstrom": 2.84, "film_atoms": 12, "film_atoms_near_the_least": 6, "near_means_within_angstrom": 0.35}, "Pt–V": {"least_angstrom": 3.63, "mean_angstrom": 4.19, "film_atoms": 12, "film_atoms_near_the_least": 6, "near_means_within_angstrom": 0.35}, "Sn–O": {"least_angstrom": 2.84, "mean_angstrom": 3.27, "film_atoms": 4, "film_atoms_near_the_least": 3, "near_means_within_angstrom": 0.35}, "Sn–V": {"least_angstrom": 3.93, "mean_angstrom": 4.34, "film_atoms": 4, "film_atoms_near_the_least": 3, "near_means_within_angstrom": 0.35}}, "in_the_top_angstrom_of_a_cell_of_the_bare_face": "2 O", "area_angstrom2": 122.6, "film_principal_strains": [0.0804, 0.0187], "angle_as_laid_between_film_shortest_in_plane_bond_and_face_shortest_repeat_degrees": 28.6, "k_mesh": [3, 2, 1], "electron_barrier_with_HSE06_edges_eV": 0.54, "ceramic_HSE06_gap_on_its_mesh_eV": 3.27, "barrier_range_over_the_middle_atoms_eV": 0.31, "barrier_definition": "The bulk's HSE06 conduction edge, lined up on the electrostatic potential at the slab's middle atoms, less the slab's r²SCAN+rVV10 Fermi level. The range is the span of those atoms' line-ups. That span is between single sites of a thin, relaxed slab, and isn't the mean's error. In 173 test designs the innermost atoms alone moved the mean by at most about 0.25 eV.", "bulk_HSE06_and_r2SCAN_edges_seconds_on_16_CPUs": 74, "crystals": ["V₂O₅ is indexed in Pmmn, with a = 3.537 Å, b = 11.553 Å, c = 4.222 Å, as DFT relaxed it. It started from the Crystallography Open Database's entry 2020756, which PET-MAD relaxed first.", "Pt₃Sn is indexed in Pm-3m, with a = 4.010 Å, as DFT relaxed it. It started from the Crystallography Open Database's entry 1523555, which PET-MAD relaxed first."], "structure_relaxed_by_PET_MAD": {"cell_angstrom": [[10.611, 0.0, 0.0], [0.0, 11.553, 0.0], [0.0, 0.0, 28.194]], "elements": ["O", "O", "O", "O", "O", "O", "V", "V", "V", "V", "V", "V", "O", "O", "O", "O", "O", "O", "O", "O", "O", "O", "O", "O", "O", "O", "O", "O", "O", "O", "V", "V", "V", "V", "V", "V", "O", "O", "O", "O", "O", "O", "O", "O", "O", "O", "O", "O", "V", "V", "V", "V", "V", "V", "O", "O", "O", "O", "O", "O", "O", "O", "O", "O", "O", "O", "O", "O", "O", "O", "O", "O", "V", "V", "V", "V", "V", "V", "O", "O", "O", "O", "O", "O", "Pt", "Pt", "Pt", "Pt", "Pt", "Pt", "Pt", "Pt", "Pt", "Pt", "Pt", "Pt", "Sn", "Sn", "Sn", "Sn", "Pt", "Pt", "Pt", "Pt", "Pt", "Pt", "Pt", "Pt", "Pt", "Pt", "Pt", "Pt", "Sn", "Sn", "Sn", "Sn", "Pt", "Pt", "Pt", "Pt", "Pt", "Pt", "Pt", "Pt", "Pt", "Pt", "Pt", "Pt", "Sn", "Sn", "Sn", "Sn", "Pt", "Pt", "Pt", "Pt", "Pt", "Pt", "Pt", "Pt", "Pt", "Pt", "Pt", "Pt", "Sn", "Sn", "Sn", "Sn"], "positions_angstrom": [[1.769, 7.508, 5.5], [5.306, 7.508, 5.5], [8.843, 7.508, 5.5], [1.769, 4.046, 5.501], [5.306, 4.046, 5.501], [8.843, 4.046, 5.501], [1.769, 7.501, 7.059], [5.306, 7.501, 7.059], [8.843, 7.501, 7.059], [1.769, 4.054, 7.06], [5.306, 4.054, 7.06], [8.843, 4.054, 7.06], [1.769, 5.778, 7.499], [5.306, 5.778, 7.499], [8.843, 5.778, 7.499], [0.0, 3.637, 7.532], [3.537, 3.637, 7.532], [7.074, 3.637, 7.532], [0.0, 7.918, 7.531], [3.538, 7.918, 7.531], [7.075, 7.918, 7.531], [1.769, 2.05, 7.565], [5.306, 2.05, 7.565], [8.843, 2.05, 7.565], [1.769, 9.505, 7.565], [5.306, 9.505, 7.565], [8.843, 9.505, 7.565], [0.0, 0.001, 7.566], [3.537, 0.001, 7.566], [7.074, 0.001, 7.566], [0.0, 9.844, 8.079], [3.537, 9.844, 8.079], [7.074, 9.844, 8.079], [0.0, 1.71, 8.079], [3.537, 1.71, 8.079], [7.074, 1.71, 8.079], [0.0, 9.858, 9.652], [3.537, 9.858, 9.652], [7.074, 9.858, 9.652], [0.0, 1.695, 9.652], [3.537, 1.695, 9.652], [7.074, 1.695, 9.652], [1.768, 7.472, 9.777], [5.306, 7.472, 9.777], [8.843, 7.472, 9.777], [1.768, 4.081, 9.777], [5.306, 4.081, 9.777], [8.843, 4.081, 9.777], [1.763, 7.483, 11.34], [5.301, 7.496, 11.352], [8.84, 7.484, 11.34], [1.766, 4.072, 11.342], [5.304, 4.064, 11.348], [8.848, 4.075, 11.34], [1.804, 5.777, 11.874], [5.306, 5.781, 11.874], [8.815, 5.78, 11.882], [0.004, 3.772, 11.89], [3.526, 3.702, 11.88], [7.085, 3.708, 11.861], [-0.002, 7.78, 11.858], [3.524, 7.853, 11.886], [7.08, 7.853, 11.888], [1.727, 2.096, 11.844], [5.302, 2.13, 11.982], [8.894, 2.1, 11.792], [1.732, 9.454, 11.822], [5.302, 9.41, 12.086], [8.871, 9.449, 11.828], [10.604, 11.557, 12.382], [3.563, 11.543, 11.883], [7.04, 11.528, 11.843], [-0.005, 9.767, 12.389], [3.483, 9.84, 12.342], [7.113, 9.842, 12.34], [10.608, 1.794, 12.428], [3.498, 1.707, 12.299], [7.117, 1.703, 12.228], [10.603, 9.395, 13.979], [3.262, 9.937, 13.95], [7.333, 9.968, 13.95], [10.592, 2.125, 14.039], [3.335, 1.633, 13.917], [7.31, 1.65, 13.834], [18.527, 4.411, 16.11], [13.367, 13.158, 15.95], [18.556, 10.442, 15.94], [13.408, 7.33, 16.103], [18.559, 7.393, 16.13], [13.347, 4.551, 16.131], [17.793, 13.177, 15.865], [13.086, 10.186, 15.942], [15.992, 5.914, 16.044], [10.873, 3.212, 15.87], [15.698, 11.352, 16.215], [10.81, 8.436, 15.886], [10.309, 5.815, 15.791], [15.715, 3.241, 15.88], [10.573, 11.491, 15.922], [15.926, 8.644, 15.902], [11.482, 4.431, 18.158], [16.814, 13.069, 18.25], [11.536, 10.165, 18.166], [16.838, 7.318, 18.245], [11.505, 7.276, 18.169], [16.806, 4.383, 18.227], [11.528, 13.068, 18.075], [16.96, 10.136, 18.233], [8.926, 5.881, 18.239], [14.224, 2.92, 18.226], [8.824, 11.78, 18.119], [14.264, 8.861, 18.201], [14.25, 5.911, 18.218], [8.988, 2.946, 18.023], [14.028, 11.671, 18.182], [8.993, 8.885, 18.065], [9.824, 7.305, 20.379], [15.129, 4.416, 20.379], [9.824, 13.081, 20.379], [15.129, 10.193, 20.379], [9.824, 4.416, 20.379], [15.129, 13.081, 20.379], [9.824, 10.193, 20.379], [15.129, 7.305, 20.379], [12.477, 5.861, 20.379], [17.782, 2.972, 20.379], [12.477, 11.637, 20.379], [17.782, 8.749, 20.379], [17.782, 5.86, 20.379], [12.477, 2.972, 20.379], [17.782, 11.637, 20.379], [12.477, 8.749, 20.379], [18.666, 4.416, 22.694], [13.361, 13.081, 22.694], [18.666, 10.193, 22.694], [13.361, 7.305, 22.694], [18.666, 7.305, 22.694], [13.361, 4.416, 22.694], [18.666, 13.081, 22.694], [13.361, 10.193, 22.694], [16.014, 5.861, 22.694], [10.708, 2.972, 22.694], [16.014, 11.637, 22.694], [10.708, 8.749, 22.694], [10.708, 5.86, 22.694], [16.014, 2.972, 22.694], [10.708, 11.637, 22.694], [16.014, 8.749, 22.694]]}, "structure_relaxed_by_DFT": {"cell_angstrom": [[10.611, 0.0, 0.0], [0.0, 11.553, 0.0], [0.0, 0.0, 28.194]], "elements": ["O", "O", "O", "O", "O", "O", "V", "V", "V", "V", "V", "V", "O", "O", "O", "O", "O", "O", "O", "O", "O", "O", "O", "O", "O", "O", "O", "O", "O", "O", "V", "V", "V", "V", "V", "V", "O", "O", "O", "O", "O", "O", "O", "O", "O", "O", "O", "O", "V", "V", "V", "V", "V", "V", "O", "O", "O", "O", "O", "O", "O", "O", "O", "O", "O", "O", "O", "O", "O", "O", "O", "O", "V", "V", "V", "V", "V", "V", "O", "O", "O", "O", "O", "O", "Pt", "Pt", "Pt", "Pt", "Pt", "Pt", "Pt", "Pt", "Pt", "Pt", "Pt", "Pt", "Sn", "Sn", "Sn", "Sn", "Pt", "Pt", "Pt", "Pt", "Pt", "Pt", "Pt", "Pt", "Pt", "Pt", "Pt", "Pt", "Sn", "Sn", "Sn", "Sn", "Pt", "Pt", "Pt", "Pt", "Pt", "Pt", "Pt", "Pt", "Pt", "Pt", "Pt", "Pt", "Sn", "Sn", "Sn", "Sn", "Pt", "Pt", "Pt", "Pt", "Pt", "Pt", "Pt", "Pt", "Pt", "Pt", "Pt", "Pt", "Sn", "Sn", "Sn", "Sn"], "positions_angstrom": [[1.769, 7.508, 5.5], [5.306, 7.508, 5.5], [8.843, 7.508, 5.5], [1.769, 4.046, 5.501], [5.306, 4.046, 5.501], [8.843, 4.046, 5.501], [1.769, 7.501, 7.059], [5.306, 7.501, 7.059], [8.843, 7.501, 7.059], [1.769, 4.054, 7.06], [5.306, 4.054, 7.06], [8.843, 4.054, 7.06], [1.769, 5.778, 7.499], [5.306, 5.778, 7.499], [8.843, 5.778, 7.499], [0.0, 3.637, 7.532], [3.537, 3.637, 7.532], [7.074, 3.637, 7.532], [0.0, 7.918, 7.531], [3.538, 7.918, 7.531], [7.075, 7.918, 7.531], [1.769, 2.05, 7.565], [5.306, 2.05, 7.565], [8.843, 2.05, 7.565], [1.769, 9.505, 7.565], [5.306, 9.505, 7.565], [8.843, 9.505, 7.565], [0.0, 0.001, 7.566], [3.537, 0.001, 7.566], [7.074, 0.001, 7.566], [0.0, 9.844, 8.079], [3.537, 9.844, 8.079], [7.074, 9.844, 8.079], [0.0, 1.71, 8.079], [3.537, 1.71, 8.079], [7.074, 1.71, 8.079], [0.0, 9.858, 9.652], [3.537, 9.858, 9.652], [7.074, 9.858, 9.652], [0.0, 1.695, 9.652], [3.537, 1.695, 9.652], [7.074, 1.695, 9.652], [1.768, 7.472, 9.777], [5.306, 7.472, 9.777], [8.843, 7.472, 9.777], [1.768, 4.081, 9.777], [5.306, 4.081, 9.777], [8.843, 4.081, 9.777], [1.766, 7.483, 11.346], [5.302, 7.494, 11.359], [8.841, 7.482, 11.345], [1.767, 4.068, 11.349], [5.304, 4.058, 11.355], [8.847, 4.071, 11.344], [1.794, 5.775, 11.866], [5.298, 5.778, 11.862], [8.82, 5.778, 11.877], [0.001, 3.765, 11.897], [3.525, 3.691, 11.894], [7.087, 3.708, 11.877], [-0.003, 7.789, 11.868], [3.522, 7.858, 11.9], [7.081, 7.848, 11.905], [1.726, 2.08, 11.839], [5.306, 2.117, 11.972], [8.893, 2.077, 11.738], [1.731, 9.471, 11.819], [5.302, 9.423, 12.04], [8.865, 9.471, 11.783], [10.606, 11.554, 12.334], [3.552, 11.541, 11.845], [7.043, 11.527, 11.86], [-0.016, 9.765, 12.369], [3.486, 9.839, 12.326], [7.119, 9.826, 12.326], [10.597, 1.791, 12.404], [3.499, 1.699, 12.29], [7.13, 1.706, 12.222], [10.556, 9.423, 13.97], [3.294, 9.952, 13.943], [7.334, 9.911, 13.945], [10.543, 2.099, 14.022], [3.342, 1.596, 13.91], [7.357, 1.679, 13.829], [18.588, 4.392, 16.099], [13.392, 13.17, 15.916], [18.626, 10.442, 15.886], [13.378, 7.291, 16.064], [18.579, 7.385, 16.092], [13.355, 4.558, 16.063], [17.863, 13.168, 15.845], [13.102, 10.151, 15.922], [15.954, 5.907, 15.981], [10.888, 3.162, 15.812], [15.746, 11.362, 16.155], [10.791, 8.476, 15.834], [10.447, 5.807, 15.804], [15.741, 3.223, 15.867], [10.625, 11.502, 15.899], [15.888, 8.636, 15.896], [11.478, 4.425, 18.088], [16.811, 13.072, 18.194], [11.527, 10.133, 18.129], [16.828, 7.305, 18.173], [11.471, 7.264, 18.088], [16.801, 4.384, 18.151], [11.527, 13.053, 18.02], [17.003, 10.136, 18.155], [8.878, 5.89, 18.186], [14.171, 2.921, 18.178], [8.848, 11.803, 18.052], [14.231, 8.866, 18.143], [14.225, 5.896, 18.186], [9.016, 2.943, 18.022], [14.067, 11.658, 18.136], [8.97, 8.878, 18.046], [9.822, 7.31, 20.309], [15.128, 4.422, 20.309], [9.822, 13.086, 20.309], [15.128, 10.198, 20.309], [9.822, 4.421, 20.309], [15.128, 13.086, 20.309], [9.822, 10.198, 20.309], [15.128, 7.31, 20.309], [12.475, 5.866, 20.309], [17.781, 2.977, 20.309], [12.475, 11.642, 20.309], [17.781, 8.754, 20.309], [17.781, 5.866, 20.309], [12.475, 2.977, 20.309], [17.781, 11.642, 20.309], [12.475, 8.754, 20.309], [18.665, 4.421, 22.624], [13.359, 13.086, 22.624], [18.665, 10.198, 22.624], [13.359, 7.31, 22.624], [18.665, 7.31, 22.624], [13.359, 4.421, 22.624], [18.665, 13.086, 22.624], [13.359, 10.198, 22.624], [16.012, 5.866, 22.624], [10.706, 2.977, 22.624], [16.012, 11.642, 22.624], [10.706, 8.754, 22.624], [10.706, 5.866, 22.624], [16.012, 2.977, 22.624], [10.706, 11.642, 22.624], [16.012, 8.754, 22.624]]}, "notes_on_the_results": {"warnings": ["The ceramic itself would cleave for less than the work of adhesion, at 0.52 J/m²."]}, "run_times": ["search of a film's placings with PET-MAD (148 atoms): 245 s on 16 vCPUs (AMD EPYC).", "r²SCAN+rVV10 relaxation of a slab, 5 runs (64 to 148 atoms): 51 to 561 s each on 16 vCPUs (AMD EPYC, Intel Xeon).", "r²SCAN+rVV10 levels of a slab (148 atoms): 122 s on 16 vCPUs (AMD EPYC)."]}